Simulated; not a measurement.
{"formula": "BaHo2ZnO5", "space_group": "Pnma", "property": "the electronic and static permittivities, Born charges and optical vibrations at Γ", "method": {"name": "the dielectric response, starting from the crystal as relaxed in revPBE", "program": "our DFT code", "run_in": "revPBE", "as_run": ["Our DFT code calculated the response to a field and the vibrations at Γ by perturbation theory in revPBE, for the relaxed crystal."], "by_quantity": ["birefringence: revPBE, of the electrons alone, at long wavelengths; in size", "refractive index: revPBE, of the electrons alone, at long wavelengths"], "in_general": "Perturbation theory gives the electronic permittivity and, except in most magnets, the Born charges. Where it can't take the ground state's functional, another stands in. Harmonic vibrations give the ions' part. Against measurements, r²SCAN's electronic permittivity was typically 5% off (HSE06's 2%), at worst 31% high or 66% low, and the top frequency 3%. Across 120 crystals, r²SCAN's static permittivity was typically 4% off below 20, and 21% above. Our DFT code gives the electrons' response and force constants. A repeat uses VASP. Our own scripts take slopes where runs give only forces or Berry phases, impose symmetry and sum rules, find the modes, and apply Gonze and Lee's formulas.", "caveats": ["Our PAW files hold the 4f electrons of Ho in the core, as those of a trivalent ion, so its 4f moments and levels are left out unless a method treats that shell by name."]}, "notes": ["Our DFT code calculated the response to a field and the vibrations at Γ by perturbation theory in revPBE, for the relaxed crystal."], "values": {"electronic_permittivity": 4.5, "static_permittivity": 24.9, "refractive_index": 2.122, "birefringence": 0.023, "lowest_optical_vibration_at_Γ_in_cm⁻¹": 45, "highest_vibration_at_Γ_without_the_longitudinal_shift_in_cm⁻¹": 566, "highest_vibration_at_Γ_with_the_longitudinal_shift_in_cm⁻¹": 566}, "structure": {"cell": {"a": 12.455, "b": 5.765, "c": 7.171}, "sites": [["Ba", "4c", 0.102, 0.25, 0.0773], ["Ho", "4c", 0.2082, 0.25, 0.6176], ["Ho", "4c", 0.4256, 0.25, 0.8996], ["Zn", "4c", 0.3507, 0.25, 0.3082], ["O", "4c", 0.4002, 0.25, 0.5748], ["O", "8d", 0.0666, 0.501, 0.6611], ["O", "8d", 0.2246, 0.0001, 0.3576]], "relaxed_in": "revPBE", "starting_structure": "a measured one from the Crystallography Open Database"}, "notes_on_the_results": {"notes": ["Electronic permittivity ε∞, with the ions held: 4.54 along a, 4.52 along b and 4.44 along c, with a mean of 4.50. Well below the gap and above the vibrations, the mean gives a refractive index of 2.122, and the birefringence is 0.023.", "Born charges in e, as means over directions, with their range over an element's sites: Ba +2.81, Ho +3.68 to +3.84, Zn +2.09, O −2.52 to −2.45.", "Static permittivity, with the ions free and the cell held: 23.1 along a, 28.2 along b and 23.4 along c, with a mean of 24.9. Of the 20.4 that the ions add to the mean, 2.42 comes from the vibration at 187 cm⁻¹ (kinetic energy 77% O and 23% Zn), 2.26 from that at 244 cm⁻¹ (73% O, 14% Ho and 12% Zn) and 2.21 from that at 81 cm⁻¹ (44% Ba, 41% O and 14% Ho). The lowest vibration that adds 0.1 or more is at 61 cm⁻¹ (68% Ba and 27% Ho), and adds 0.40. The polar vibrations' mean frequency, weighted by what each adds and taken over inverse squares, is 129 cm⁻¹.", "Optical vibrations at Γ, without the longitudinal shift, run from 45 to 566 cm⁻¹, and number 105. The lowest one's kinetic energy is 52% Ho, 23% O and 17% Ba, and the highest one's 99% O. With the field that a long polar wave brings, the polar vibrations reach 565 cm⁻¹ at most, so the highest frequency is still the 566 of one that isn't polar."]}, "run_times": {"this_calculation": ["Our DFT code, revPBE DFPT Γ-point phonons, permittivity and Born charges with their ground state (36 atoms, 16 k-points, 72-point k-mesh for the field's response in a reduced basis): 14 min on 16 vCPUs (AMD EPYC)."]}}